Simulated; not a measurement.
{"series": "Splitting the dimer of MH5, in the gas", "what_changes": "the central atom, M", "about": "These values are gathered from the members' own records, and the series may have further members that aren't given here. A pair of members is compared in the methods that have both. The methods disagree on it if two put it in opposite orders, each by more than any stated margin, and it's otherwise too close to tell if one is within that margin. Signs are counted likewise. A percentage is null where the mean size is within the margin. Agreement between methods doesn't show that they're right.", "quantities": [{"quantity": "the reaction's enthalpy at 298 K, in kJ/mol", "methods_and_checks": ["Single points, in Gaussian bases, on PBE0-D3(BJ) structures, with shared vibrational and spin–orbit terms. CCSD(T) is in a triple-zeta basis, with MP2's correction to quadruple zeta. A member may never have been made. The check that follows covers only the members that are marked as within it. On 20 measured enthalpies of splitting dimers (halides of Li, Na, K, Al, Ga, In, Sn and Fe, and Al2Me6), ωB97M-V is off by a mean of 5 kJ/mol (3.1%), and passes the marks that were set beforehand."], "members": [{"member": "NbH5", "note": "The dimer is bridged by 3 H. ωB97M-V's reaction energy is 33 kJ/mol below CCSD(T)'s 318 (both electronic), so the main value is unsure.", "ωB97M-V": 267.2, "PBE0-D3(BJ)": 295.5, "r²SCAN-D4": 291.7, "ωB97M(2)": 300.1, "CCSD(T)": 300.2}, {"member": "TaH5", "note": "The dimer is bridged by 3 H.", "ωB97M-V": 283.6, "PBE0-D3(BJ)": 304.2, "r²SCAN-D4": 298.1, "ωB97M(2)": 315.6, "CCSD(T)": 308.1}, {"member": "MoH5", "note": "The dimer is bridged by 4 H. ωB97M-V's reaction energy is 63 kJ/mol below CCSD(T)'s 360 (both electronic), so the main value is unsure. Its own record has more doubts.", "ωB97M-V": 287.1, "PBE0-D3(BJ)": 309.5, "r²SCAN-D4": 316.3, "ωB97M(2)": 371.4, "CCSD(T)": 350.6}, {"member": "WH5", "note": "The dimer is bridged by 4 H. ωB97M-V's reaction energy is 58 kJ/mol below CCSD(T)'s 418 (both electronic), so the main value is unsure. Its own record has more doubts.", "ωB97M-V": 349.0, "PBE0-D3(BJ)": 375.7, "r²SCAN-D4": 376.7, "ωB97M(2)": 425.3, "CCSD(T)": 407.3}], "agreement": {"margin": 4.0, "all methods": {"on_each_member's_sign": {"agree": 4, "disagree": 0}, "on_each_pair's_order": {"agree": 5, "disagree": 0, "too_close_to_tell": 1}}, "PBE0-D3(BJ) against ωB97M-V": {"on_each_member's_sign": {"agree": 4, "disagree": 0}, "on_each_pair's_order": {"agree": 5, "disagree": 0, "too_close_to_tell": 1}, "mean_difference": 24.5, "mean_absolute_difference_as_percent_of_the_mean_size": 8.3, "mean_absolute_difference_in_changes_between_members_as_percent_of_their_mean_size": 11.0}, "r²SCAN-D4 against ωB97M-V": {"on_each_member's_sign": {"agree": 4, "disagree": 0}, "on_each_pair's_order": {"agree": 5, "disagree": 0, "too_close_to_tell": 1}, "mean_difference": 24.0, "mean_absolute_difference_as_percent_of_the_mean_size": 8.1, "mean_absolute_difference_in_changes_between_members_as_percent_of_their_mean_size": 19.0}, "ωB97M(2) against ωB97M-V": {"on_each_member's_sign": {"agree": 4, "disagree": 0}, "on_each_pair's_order": {"agree": 5, "disagree": 0, "too_close_to_tell": 1}, "mean_difference": 56.4, "mean_absolute_difference_as_percent_of_the_mean_size": 19.0, "mean_absolute_difference_in_changes_between_members_as_percent_of_their_mean_size": 80.5}, "CCSD(T) against ωB97M-V": {"on_each_member's_sign": {"agree": 4, "disagree": 0}, "on_each_pair's_order": {"agree": 5, "disagree": 0, "too_close_to_tell": 1}, "mean_difference": 44.8, "mean_absolute_difference_as_percent_of_the_mean_size": 15.1, "mean_absolute_difference_in_changes_between_members_as_percent_of_their_mean_size": 57.2}}}]}